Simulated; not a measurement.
{"material": "amorphous As₃₀Se₆₁Te₉", "family": "selector and phase-change alloys", "design": {"base": "Se", "second": "As", "second_percent": 30, "third": "Te", "third_percent": 9, "fourth": null, "fourth_percent": 0}, "nominal_atomic_percent": {"As": 30.0, "Se": 61.0, "Te": 9.0}, "method": "One cell of this glass, which learned potentials quenched from the melt and DFT then relaxed. One cell's values scatter about the glass's. The melts were cooled under a load, which was chosen to bring six trial glasses near their measured densities. So fast a quench leaves more disorder than a real glass has, and the composition may really crystallise or unmix. VASP then calculated the cells in r²SCAN+rVV10 at one k-point, without spin. A cell counts as relaxed if no force is over 0.15 eV/Å. A learned potential proposes how the ions follow a strain or a field, and directions in which it slides are pinned. That can leave one cell's modulus a fifth too high. The moduli are Voigt's averages, an upper bound. Neighbours are counted within 0.4 Å of the sum of their covalent radii but not across four-membered rings, and their means are over the atoms. The mean bond length averages each kind of bond's median. The formation energy is from the elements' crystals and molecules, whose runs had their own cutoff and k-meshes, with no correction. The electrons' responses are plain r²SCAN's. The spectrum is of independent electrons on a finer mesh, with the empty bands raised by HSE06's shift. Tauc's line is fitted where α is 100,000 to 400,000 per cm. The index is at 1550 nm, from that spectrum alone. The index leaves out the defects' absorption, below the Tauc gap or under 0.25 eV in r²SCAN. A nearly gapless cell's index can be a fifth from the others'.", "check_against_measurements": {"summary": "Against measurements on chalcogenide films and glasses, this method's mean error, and its root-mean-square error in a change, were: density 3% low and 4% (32 cases, and 1 with no value); Young's modulus 14% low and 20% (32 cases); index 7% high and 11% (18 cases); dielectric constant κ 4% high and 24% (8 cases, and 2 with no value); Tauc gap 22% low and 29% (27 cases). Over amorphous materials of all sorts, they were 1% high and 2% for 50 bond lengths, and 1% high and 13% for 53 coordination numbers. Between like materials the Tauc gap did no better than predicting no change. There were too few cases to judge dielectric constant κ. No formation energy or thermal conductivity was compared.", "properties": {"density": {"bar": "met", "least_change_taken_as_resolved": "10%"}, "Young's modulus": {"bar": "missed, with an error in a change of 20%, against a bar of 13% and 44% for predicting no change", "least_change_taken_as_resolved": "22%"}, "refractive index": {"bar": "missed, with an error in a change of 11%, against a bar of 3.5% and 22% for predicting no change", "least_change_taken_as_resolved": "13%"}, "mean bond length": {"bar": "missed, with an error in a change of 2.7% among films, against a bar of 2% and 22% for predicting no change", "least_change_taken_as_resolved": "4%"}, "mean coordination number": {"bar": "missed, with an error in a change of 13% (15% among films), against a bar of 10% and 69% for predicting no change", "least_change_taken_as_resolved": "17%"}}, "failed": {"Tauc gap, between like materials": "an error in a change of 29%, against a bar of 9% and 24% for predicting no change"}}, "atoms_in_the_cell": {"As": 30, "Se": 61, "Te": 9}, "density_g_per_cm3": 4.516, "youngs_modulus_gpa": 14.246, "mean_coordination": 2.32, "mean_bond_length_angstrom": 2.449, "formation_energy_ev_per_atom": -0.004, "bulk_modulus_gpa": 12.238, "shear_modulus_gpa": 5.454, "failures": [], "structure_from_the_learned_potential": {"cubic_cell_side_angstrom": 14.439, "positions_angstrom": {"As": [[6.968, 12.549, 4.562], [3.595, 5.228, 12.704], [10.072, 1.531, 12.66], [13.137, 6.313, 7.776], [6.702, 3.642, 8.65], [4.264, 12.728, 2.288], [7.073, 10.811, 10.777], [9.654, 11.028, 5.176], [0.373, 0.779, 12.879], [5.018, 10.824, 0.921], [13.647, 2.561, 0.974], [6.509, 5.581, 5.398], [4.392, 1.316, 0.762], [11.589, 9.164, 7.056], [2.478, 9.968, 9.248], [13.582, 13.446, 3.728], [13.481, 7.211, 13.42], [2.136, 6.467, 1.452], [8.872, 3.504, 11.689], [14.24, 2.441, 6.399], [5.267, 7.641, 0.567], [1.834, 14.311, 5.617], [13.348, 6.545, 2.76], [13.824, 12.18, 11.664], [11.772, 0.235, 6.247], [12.408, 9.848, 3.255], [1.288, 11.65, 0.4], [1.403, 6.735, 10.559], [11.43, 9.773, 14.186], [10.47, 12.059, 11.678]], "Se": [[11.613, 1.316, 1.578], [13.899, 5.717, 11.553], [2.796, 9.994, 1.389], [11.451, 4.95, 6.679], [13.3, 2.655, 13.05], [13.466, 7.983, 6.058], [9.384, 10.739, 13.433], [1.018, 5.47, 3.317], [8.634, 5.831, 1.089], [1.408, 12.633, 3.909], [11.213, 7.52, 8.775], [5.756, 5.78, 13.617], [3.968, 3.08, 2.399], [4.58, 4.148, 5.872], [0.414, 8.806, 9.846], [5.972, 2.594, 13.966], [9.834, 8.604, 5.501], [4.601, 11.566, 13.123], [4.254, 6.725, 2.556], [0.985, 4.223, 7.368], [12.765, 5.557, 0.618], [2.581, 13.55, 10.315], [0.544, 10.404, 12.94], [6.065, 8.653, 11.033], [6.061, 14.328, 1.844], [2.138, 7.372, 6.732], [2.481, 9.677, 6.853], [3.855, 0.518, 9.004], [8.577, 2.285, 9.56], [2.698, 7.479, 12.477], [10.618, 8.958, 1.919], [11.104, 14.166, 8.509], [8.116, 4.812, 7.066], [9.931, 2.481, 0.469], [7.508, 7.912, 1.385], [7.704, 11.382, 6.537], [8.277, 14.327, 12.738], [12.198, 10.711, 10.66], [5.479, 11.422, 9.009], [4.031, 6.666, 7.949], [8.325, 3.202, 3.62], [14.155, 1.185, 9.686], [1.158, 1.868, 4.466], [8.418, 11.224, 3.134], [4.25, 0.072, 5.435], [12.957, 12.614, 5.918], [6.284, 5.295, 10.274], [2.333, 4.398, 0.172], [0.679, 0.596, 0.883], [10.755, 4.735, 11.138], [11.236, 7.811, 12.823], [12.152, 13.145, 13.107], [5.736, 7.521, 6.583], [14.231, 8.727, 2.115], [2.411, 1.896, 12.282], [1.465, 12.093, 8.766], [4.928, 11.331, 4.179], [8.971, 10.031, 9.585], [9.857, 14.32, 4.825], [12.527, 11.972, 2.157], [2.928, 13.089, 13.75]], "Te": [[8.852, 2.089, 5.85], [1.466, 2.994, 9.917], [6.077, 0.937, 11.996], [11.601, 2.115, 9.408], [8.049, 7.407, 9.942], [6.238, 13.841, 8.879], [9.71, 5.402, 3.329], [5.341, 2.16, 4.379], [12.6, 3.739, 4.781]]}}, "structure_relaxed_by_dft": {"cubic_cell_side_angstrom": 14.455, "positions_angstrom": {"As": [[7.069, 12.585, 4.876], [3.608, 5.153, 12.8], [10.052, 2.263, 12.369], [13.135, 5.884, 7.683], [6.448, 3.45, 8.308], [4.429, 12.742, 2.63], [7.048, 10.399, 10.793], [9.725, 10.664, 4.869], [0.266, 0.786, 13.169], [5.12, 10.658, 1.437], [13.492, 2.763, 1.119], [6.353, 5.73, 5.263], [4.39, 1.069, 1.061], [11.114, 8.67, 7.017], [2.398, 9.748, 8.889], [13.777, 13.584, 3.877], [13.591, 7.395, 13.483], [2.099, 6.474, 1.451], [8.028, 3.588, 11.537], [14.106, 2.613, 6.28], [5.233, 7.641, 0.511], [1.945, 0.05, 5.933], [13.353, 6.597, 2.84], [13.816, 12.472, 11.506], [11.737, 0.274, 6.266], [12.629, 10.008, 3.339], [1.846, 12.155, 0.051], [1.375, 6.557, 10.643], [11.55, 10.099, 14.308], [10.445, 12.136, 11.634]], "Se": [[11.279, 1.68, 1.263], [13.681, 5.934, 11.58], [2.742, 10.236, 1.234], [11.372, 4.652, 6.516], [13.62, 2.934, 13.18], [13.258, 7.814, 6.22], [9.448, 10.894, 13.504], [0.997, 5.471, 3.323], [8.781, 6.192, 1.055], [1.594, 12.841, 4.177], [10.622, 6.971, 8.57], [5.761, 5.616, 13.775], [3.962, 3.077, 2.432], [4.362, 4.435, 5.809], [0.441, 8.568, 9.73], [5.756, 2.323, 13.98], [9.554, 8.239, 5.129], [5.521, 11.296, 13.633], [4.206, 6.824, 2.542], [0.725, 4.644, 7.039], [12.806, 5.701, 0.633], [2.892, 12.77, 10.615], [0.75, 10.842, 12.824], [6.018, 8.276, 11.193], [6.206, 14.394, 2.262], [2.182, 7.561, 6.069], [2.075, 9.874, 6.51], [4.079, 14.452, 9.574], [8.499, 2.586, 9.405], [2.653, 7.385, 12.532], [10.76, 9.256, 2.007], [11.147, 14.182, 8.59], [7.913, 4.765, 6.86], [10.031, 3.281, 0.109], [7.414, 8.075, 1.461], [8.088, 11.23, 6.585], [8.81, 0.252, 12.979], [12.263, 10.828, 10.674], [5.612, 10.981, 8.902], [3.817, 6.906, 7.634], [8.254, 2.994, 3.312], [0.414, 0.872, 9.086], [1.329, 1.989, 4.669], [8.24, 11.371, 3.115], [4.332, 0.457, 5.968], [12.938, 12.669, 5.953], [5.681, 5.01, 9.893], [2.324, 4.364, 0.253], [0.478, 0.74, 1.104], [9.241, 5.708, 11.512], [11.382, 8.136, 12.948], [12.067, 13.385, 12.926], [5.792, 7.69, 6.65], [14.36, 8.729, 2.227], [2.435, 1.634, 12.455], [1.456, 11.952, 8.873], [4.858, 11.561, 4.686], [8.981, 9.411, 9.74], [9.89, 14.267, 4.801], [13.125, 12.038, 2.138], [3.966, 13.047, 13.568]], "Te": [[8.809, 2.027, 5.61], [1.588, 2.756, 10.295], [6.441, 0.643, 12.166], [12.407, 1.673, 9.554], [7.801, 7.012, 9.712], [6.375, 13.361, 8.76], [9.5, 5.306, 3.321], [5.317, 2.343, 4.503], [12.524, 3.614, 4.475]]}}, "run_times": ["melt and quench on a learned NEP in LAMMPS, and an anneal on PET-MAD-S 1.6, 6 runs (100 atoms): 894 to 984 s each on 4 vCPUs (AMD EPYC).", "r²SCAN+rVV10 relaxation in VASP, 6 runs (100 atoms): 407 to 2,408 s each on 16 vCPUs (AMD EPYC, Intel Xeon).", "r²SCAN response to a field in VASP, with no result, 2 runs: 62 to 168 s each on 16 vCPUs (AMD EPYC, Intel Xeon).", "r²SCAN+rVV10 elastic constants in VASP, 6 runs (100 atoms): 648 to 1,541 s each on 16 vCPUs (AMD EPYC, Intel Xeon).", "HSE06 levels in VASP, 4 runs (100 atoms): 182 to 328 s each on 16 vCPUs (AMD EPYC, Intel Xeon).", "r²SCAN optical spectrum in VASP, 4 runs (100 atoms): 350 to 646 s each on 16 vCPUs (AMD EPYC).", "r²SCAN response to a field in VASP, 2 runs (100 atoms): 1,173 to 1,867 s each on 16 vCPUs (AMD EPYC, Intel Xeon).", "r²SCAN+rVV10 force constants in VASP, 2 runs (100 atoms): 448 to 928 s each on 16 vCPUs (AMD EPYC, Intel Xeon)."]}